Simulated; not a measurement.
{"material": "amorphous SiO₂/largely crystalline HfO₂ with an oxide layer of 75% Mg and 25% Sc", "family": "dipole layers between amorphous silica and largely crystalline hafnia", "design": {"dopant": "Mg", "codopant": "Sc", "share": 25}, "added_cations_1e14_per_cm2": {"Mg": 5.44, "Sc": 1.81}, "method": "Learned potentials made this structure. NEP89 quenched the two films, and PET-MAD relaxed them, and then, with every mass set to 25 u, melted the middle of the stack at 5000 K, held it at 3200 K for 4.5 ps, cooled it to 1400 K in 9 ps and then to 100 K, and relaxed it. r²SCAN at 500 eV (PAW, Γ point, dipole correction) then relaxed it for up to 12 steps, towards 0.12 eV/Å. Atoms tagged 0 stayed where the potentials put them, and those tagged 2 moved as one body. The undoped stacks' and crystalline oxides' values were calculated beforehand in the DFT code, with the same PAW files. A threshold shift is the vacuum step of a blank, which is the same stack with a layer of HfO₂, less this stack's.", "check_against_measurements": "This method missed its check: for six elements, differences between mean shifts were 0.32 V off, where 0.25 was allowed and predicting no change gives 0.44. That supports a large change's direction, and not its size. The other quantities are unchecked. Measured with Sc alone, in other stacks: −0.05 V for a whole film of its oxide, with fixed charge taken out (Adachi et al., ECS Transactions 11(4), 157, 2007).", "limits": "There is no silicon channel, gate metal or fixed charge, and the layer was put at the interface by hand. The potentials have no explicit long-range electrostatics. PET-MAD's energies favour large dipoles more than r²SCAN's do, so it probably exaggerates differences between layers. The slab's free faces can set its gap. The melt's height is fixed by an assumed volume for each oxide, which the added thickness mostly repeats.", "note": "This is one small glass. Its step scatters from glass to glass by 0.6 to 1.2 V, depending on the layer, so only the mean of many is a prediction. A state's shares are as the DFT code divides it among the atoms, and another division would give other shares.", "zero_of_the_shifts": "The blank only adds HfO₂ to HfO₂, which should shift nothing, yet its vacuum step lies 0.26 ± 0.05 V from that of the stack with no layer, for an unknown cause. So the zero of these shifts is unsure by about that much, and those from the blank were mostly more negative than the measured ones.", "threshold_shift_of_all_cells_V": {"mean": -0.385, "standard_error": 0.079, "cells": 128, "mean_from_the_stack_with_no_layer": -0.121}, "r2SCAN": {"vacuum_step_hafnia_less_silica_eV": -1.63, "slab_gap_eV": 3.785, "highest_filled_state_shares": {"O": 0.95, "Si": 0.02, "Hf": 0.0, "Mg": 0.01, "Sc": 0.02}, "lowest_empty_state_shares": {"O": 0.39, "Si": 0.0, "Hf": 0.61, "Mg": 0.0, "Sc": 0.0}, "threshold_shift_V": -0.073, "largest_force_left_eV_per_angstrom": 0.118, "dopants": {"Mg": {"effective_coordination_number": 4.49, "oxygen_bond_angstrom": 2.036, "share_of_its_oxygens_on_Si": 0.44, "share_of_its_oxygens_on_Hf": 0.74}, "Sc": {"effective_coordination_number": 4.17, "oxygen_bond_angstrom": 1.992, "share_of_its_oxygens_on_Si": 0.22, "share_of_its_oxygens_on_Hf": 0.78}}, "Si_O_Si_bridges": 42, "oxygens_on_one_Si": 12, "O_O_bonds": 0}, "structure_from_the_learned_potentials": {"cell_angstrom": [10.5, 10.5, 28.0], "elements": "O O O O O Si Si Si Si O Si Si O O O O O O O O Si Si O O Si Si O O O O Si O O Si Si O O Si O O Si Si Si Si O Si O O O O O O Si Si O O O Si O O O O O Si O O O O O Si O O Hf O Hf Hf Hf Hf O O O O O O O O O O O Hf O O O O O O O O O O O O O O Hf Hf Hf O O O O O Hf Hf Hf O O O O O Hf Hf Hf Hf Hf Hf O Hf O Hf Hf O O O O O Hf Hf O O Hf O O O Mg O O O O Mg O Mg O O O Sc Mg Mg Sc Mg O", "tags": "01101001111001001110010101100011110000111111101110000111000000000011100122111121112121122122212112121221121221212121121212212222112211112122211211111111111111111", "positions_angstrom": [[1.5, 6.109, 8.504], [10.143, 1.169, 12.091], [9.083, 9.329, 11.556], [9.453, 1.032, 5.177], [10.193, 7.193, 12.558], [4.208, 8.184, 6.182], [9.647, 2.476, 5.972], [8.89, 6.669, 13.415], [10.474, 8.422, 11.548], [3.773, 9.287, 10.434], [7.209, 4.102, 9.448], [3.072, 6.487, 8.37], [7.533, 4.379, 7.873], [1.745, 2.469, 12.113], [8.498, 3.562, 5.558], [2.8, 2.696, 7.496], [2.258, 1.452, 9.842], [0.652, 3.423, 9.769], [5.734, 7.597, 11.248], [9.347, 2.106, 7.535], [7.524, 4.675, 6.287], [9.939, 4.308, 10.355], [7.769, 8.031, 7.616], [3.181, 3.965, 10.422], [6.704, 9.218, 7.645], [0.098, 6.815, 8.86], [7.816, 6.174, 12.277], [3.265, 4.152, 5.412], [8.193, 6.123, 5.902], [9.105, 8.671, 5.376], [1.996, 2.973, 10.569], [6.024, 2.541, 12.76], [9.349, 0.563, 9.638], [6.263, 1.911, 11.262], [9.963, 10.041, 5.688], [0.976, 9.902, 5.169], [5.645, 8.907, 6.46], [2.952, 1.328, 8.36], [5.206, 0.719, 11.046], [6.943, 0.569, 14.434], [6.426, 6.119, 11.499], [4.144, 7.827, 11.013], [9.028, 0.398, 11.215], [7.014, 2.102, 14.052], [9.691, 5.655, 9.507], [2.338, 2.895, 5.939], [7.633, 1.108, 11.488], [3.601, 6.702, 9.929], [6.697, 5.516, 10.006], [3.351, 7.867, 7.535], [0.69, 3.065, 5.807], [9.98, 10.101, 7.31], [4.397, 5.188, 6.05], [4.908, 10.257, 9.792], [5.983, 9.27, 9.106], [5.358, 5.205, 12.257], [5.934, 4.643, 5.847], [2.359, 10.478, 5.784], [3.961, 5.355, 7.618], [3.424, 9.337, 5.362], [2.252, 0.192, 7.416], [2.692, 1.472, 5.189], [4.458, 0.77, 8.624], [8.807, 7.499, 6.508], [10.143, 7.243, 7.372], [4.354, 6.725, 5.435], [0.189, 7.969, 9.965], [8.546, 3.526, 10.161], [6.192, 2.913, 9.981], [9.003, 0.622, 8.092], [7.481, 0.161, 7.662], [1.243, 9.264, 11.959], [3.972, 5.04, 22.402], [5.122, 3.289, 22.827], [8.066, 8.667, 18.657], [5.387, 3.46, 16.973], [0.769, 6.736, 17.181], [0.205, 10.144, 17.265], [10.372, 3.299, 22.831], [1.13, 1.482, 17.273], [4.588, 5.368, 17.757], [1.464, 3.301, 19.242], [2.68, 3.297, 22.778], [1.73, 4.762, 17.176], [5.442, 5.041, 21.013], [6.467, 3.252, 15.102], [8.865, 3.0, 17.752], [5.441, 8.542, 21.011], [10.368, 10.298, 22.826], [3.521, 6.997, 14.393], [7.927, 10.296, 22.777], [7.969, 8.546, 20.819], [5.443, 1.544, 21.008], [6.754, 3.394, 19.191], [2.677, 10.294, 22.774], [0.64, 3.243, 14.958], [3.943, 3.339, 15.652], [2.721, 1.549, 20.819], [3.937, 2.989, 18.434], [2.719, 8.548, 20.814], [1.687, 8.675, 17.099], [5.119, 10.293, 22.824], [5.117, 6.791, 22.826], [9.27, 5.491, 14.437], [5.598, 6.955, 16.794], [1.307, 10.299, 21.301], [2.54, 1.513, 18.687], [7.97, 5.045, 20.822], [10.368, 6.795, 22.827], [3.779, 0.034, 18.167], [7.925, 6.799, 22.777], [9.824, 5.417, 17.788], [6.561, 3.293, 21.301], [7.703, 1.595, 18.625], [1.311, 3.299, 21.303], [4.489, 8.229, 15.63], [7.004, 5.063, 16.885], [7.972, 1.548, 20.82], [6.702, 10.215, 19.197], [7.929, 3.296, 22.778], [2.951, 4.787, 18.737], [3.97, 8.542, 22.4], [9.22, 8.546, 22.405], [8.076, 4.939, 18.584], [6.557, 6.792, 21.302], [9.223, 5.045, 22.406], [2.676, 6.798, 22.77], [3.975, 1.542, 22.402], [1.875, 6.754, 18.96], [10.388, 2.941, 13.178], [6.558, 10.294, 21.301], [0.192, 8.548, 21.015], [8.18, 7.886, 14.207], [9.749, 10.183, 15.609], [7.205, 6.801, 19.014], [3.417, 7.401, 12.387], [9.224, 1.548, 22.406], [2.924, 8.74, 18.675], [0.193, 1.551, 21.015], [2.721, 5.043, 20.817], [1.306, 6.797, 21.298], [9.087, 0.065, 18.417], [3.087, 5.012, 13.583], [0.191, 5.047, 21.013], [5.525, 10.081, 17.524], [10.248, 4.448, 11.927], [1.46, 10.25, 19.244], [4.681, 8.015, 18.255], [1.866, 6.546, 15.432], [0.274, 3.348, 17.442], [6.226, 1.549, 17.285], [8.184, 4.277, 15.384], [6.991, 8.725, 16.895], [8.525, 2.7, 13.904], [5.051, 5.885, 15.112], [7.987, 9.522, 15.141], [3.477, 5.31, 11.689], [4.981, 4.22, 13.95], [2.245, 4.328, 15.221], [1.537, 0.542, 11.621], [9.79, 8.131, 17.774]]}, "structure_after_r2SCAN": {"cell_angstrom": [10.5, 10.5, 28.0], "elements": "O O O O O Si Si Si Si O Si Si O O O O O O O O Si Si O O Si Si O O O O Si O O Si Si O O Si O O Si Si Si Si O Si O O O O O O Si Si O O O Si O O O O O Si O O O O O Si O O Hf O Hf Hf Hf Hf O O O O O O O O O O O Hf O O O O O O O O O O O O O O Hf Hf Hf O O O O O Hf Hf Hf O O O O O Hf Hf Hf Hf Hf Hf O Hf O Hf Hf O O O O O Hf Hf O O Hf O O O Mg O O O O Mg O Mg O O O Sc Mg Mg Sc Mg O", "tags": "01101001111001001110010101100011110000111111101110000111000000000011100122111121112121122122212112121221121221212121121212212222112211112122211211111111111111111", "positions_angstrom": [[1.5, 6.109, 8.504], [10.11, 1.148, 12.085], [9.048, 9.314, 11.531], [9.453, 1.032, 5.177], [10.156, 7.192, 12.56], [4.208, 8.184, 6.182], [9.647, 2.476, 5.972], [8.831, 6.658, 13.374], [10.45, 8.42, 11.553], [3.749, 9.283, 10.374], [7.183, 4.1, 9.432], [3.072, 6.487, 8.37], [7.533, 4.379, 7.873], [1.713, 2.472, 12.104], [8.498, 3.562, 5.558], [2.8, 2.696, 7.496], [2.238, 1.453, 9.834], [0.631, 3.437, 9.777], [5.754, 7.625, 11.219], [9.347, 2.106, 7.535], [7.524, 4.675, 6.287], [9.91, 4.32, 10.356], [7.769, 8.031, 7.616], [3.184, 3.937, 10.391], [6.704, 9.218, 7.645], [0.099, 6.821, 8.862], [7.828, 6.111, 12.197], [3.265, 4.152, 5.412], [8.193, 6.123, 5.902], [9.105, 8.671, 5.376], [1.979, 2.974, 10.559], [5.978, 2.578, 12.676], [9.361, 0.565, 9.634], [6.239, 1.902, 11.208], [9.963, 10.041, 5.688], [0.976, 9.902, 5.169], [5.645, 8.907, 6.46], [2.952, 1.328, 8.36], [5.184, 0.7, 11.04], [6.813, 0.622, 14.384], [6.418, 6.131, 11.452], [4.165, 7.846, 10.972], [9.002, 0.384, 11.198], [6.936, 2.148, 13.985], [9.686, 5.668, 9.51], [2.338, 2.895, 5.939], [7.606, 1.098, 11.45], [3.629, 6.694, 9.911], [6.647, 5.515, 9.96], [3.351, 7.867, 7.535], [0.69, 3.065, 5.807], [9.98, 10.101, 7.31], [4.397, 5.188, 6.05], [4.902, 10.248, 9.776], [5.983, 9.265, 9.101], [5.331, 5.245, 12.209], [5.934, 4.643, 5.847], [2.359, 10.478, 5.784], [3.961, 5.355, 7.618], [3.424, 9.337, 5.362], [2.252, 0.192, 7.416], [2.692, 1.472, 5.189], [4.458, 0.77, 8.624], [8.807, 7.499, 6.508], [10.143, 7.243, 7.372], [4.354, 6.725, 5.435], [0.202, 7.969, 9.974], [8.514, 3.544, 10.171], [6.174, 2.887, 9.916], [9.003, 0.622, 8.092], [7.481, 0.161, 7.662], [1.201, 9.274, 11.992], [3.87, 5.081, 22.22], [5.02, 3.33, 22.645], [7.967, 8.734, 18.482], [5.269, 3.522, 16.849], [0.642, 6.771, 17.003], [0.098, 10.163, 17.058], [10.27, 3.34, 22.649], [1.024, 1.491, 17.079], [4.474, 5.406, 17.66], [1.324, 3.322, 19.058], [2.578, 3.338, 22.595], [1.603, 4.806, 17.013], [5.34, 5.082, 20.831], [6.392, 3.311, 15.014], [8.696, 3.067, 17.415], [5.339, 8.583, 20.828], [10.266, 10.339, 22.644], [3.46, 7.055, 14.309], [7.824, 10.337, 22.594], [7.866, 8.587, 20.637], [5.341, 1.585, 20.826], [6.67, 3.431, 19.016], [2.575, 10.335, 22.591], [0.532, 3.281, 14.927], [3.841, 3.358, 15.524], [2.619, 1.59, 20.636], [3.807, 3.025, 18.279], [2.617, 8.589, 20.632], [1.578, 8.703, 16.905], [5.017, 10.334, 22.641], [5.014, 6.832, 22.643], [9.2, 5.536, 14.46], [5.522, 6.987, 16.703], [1.205, 10.34, 21.118], [2.418, 1.543, 18.502], [7.868, 5.086, 20.639], [10.266, 6.836, 22.645], [3.648, 0.067, 17.978], [7.823, 6.84, 22.594], [9.701, 5.464, 17.646], [6.458, 3.334, 21.119], [7.586, 1.64, 18.415], [1.208, 3.34, 21.12], [4.447, 8.29, 15.506], [6.887, 5.146, 16.758], [7.87, 1.589, 20.638], [6.598, 10.272, 19.013], [7.827, 3.337, 22.596], [2.81, 4.817, 18.566], [3.868, 8.583, 22.217], [9.118, 8.586, 22.222], [7.962, 5.003, 18.426], [6.454, 6.833, 21.12], [9.121, 5.086, 22.223], [2.574, 6.838, 22.587], [3.873, 1.583, 22.22], [1.741, 6.797, 18.788], [10.33, 2.92, 13.141], [6.456, 10.335, 21.119], [0.089, 8.589, 20.832], [8.04, 7.874, 14.082], [9.651, 10.183, 15.398], [7.077, 6.86, 18.834], [3.406, 7.455, 12.323], [9.122, 1.589, 22.223], [2.795, 8.774, 18.495], [0.091, 1.592, 20.832], [2.619, 5.084, 20.634], [1.203, 6.838, 21.116], [8.977, 0.124, 18.205], [3.024, 5.053, 13.462], [0.089, 5.088, 20.83], [5.392, 10.113, 17.324], [10.206, 4.452, 11.935], [1.333, 10.283, 19.063], [4.561, 8.063, 18.115], [1.788, 6.582, 15.295], [0.164, 3.347, 17.178], [6.083, 1.591, 17.137], [8.175, 4.24, 15.399], [6.901, 8.772, 16.738], [8.458, 2.711, 13.848], [4.922, 5.892, 15.067], [7.872, 9.533, 14.979], [3.46, 5.337, 11.601], [4.91, 4.264, 13.866], [2.17, 4.382, 15.082], [1.516, 0.544, 11.608], [9.679, 8.185, 17.597]]}, "run_times": ["melt and quench of 2 cells with the learned potential PET-MAD, 64 runs (161 atoms): 1,972 to 5,791 s each on 4 vCPUs (AMD EPYC, Intel Xeon).", "r²SCAN relaxation, 128 runs (161 atoms): 85 to 767 s each on 16 vCPUs (AMD EPYC, Intel Xeon).", "HSE06 single point, 4 runs (161 atoms): 411 to 1,130 s each on 16 vCPUs (AMD EPYC, Intel Xeon)."]}